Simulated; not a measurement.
{"property": "core-level binding energies and their shifts (XPS)", "surface": "bare Ru(0001)", "species": "WCl6 (tungsten hexachloride), after a reaction on the surface. It is split into Cl4W (bonded to the surface's Ru) and 2 × Cl (bonded to the surface's Ru). Within the adsorbate 2 W–Cl bonds opened.", "structure_from": "r²SCAN+rVV10 in our DFT code relaxed it, after a search with a learned potential. That search was for the whole adsorbate and met this product on the way, so other products may lie lower, and the barrier to it wasn't calculated. In that functional it lies at -7.31 eV from the clean slab and the free adsorbate.", "series": ["Core levels of the products of the adsorption of compounds of W on bare Ru(0001), changing the ligands", "Core levels of the products of the adsorption of WCl6 on the close-packed faces of bare metals, changing the metal", "Core levels of the products of the adsorption of WCl6 on the metals, nitrides and oxides that meet in selective deposition, changing the surface", "Core levels of the products of the adsorption of WCl6 on Ru(0001), changing how the surface is ended"], "slab": "The slab was cut from the bulk crystal, with 4 atomic layers. The lowest 2 are held at the bulk's places. Here its cell has 64 Ru, W and 6 Cl in all, on 1.01 nm², which makes 0.99 of the added species per nm².", "definition": "A binding energy is the energy that takes one electron out of that atom's core shell, with the other electrons relaxed and the nuclei held, as in the main line of an X-ray photoelectron spectrum (XPS). It counts from the Fermi level. For a shift from a gas, the clean face's work function is added. A shift is this line less the other, so that a positive one is a higher binding energy. Its initial-state part is the change in the depth of the shell's Kohn–Sham level without a hole, and its final-state part is the rest, which is negative where the hole is better screened. Satellites, multiplets and vibrations are left out.", "method": "Plane-wave PAW DFT in VASP 6.6.1, in r²SCAN, RPBE and PBEsol, all on that one structure, with a cutoff of 450 eV, real-space projectors, Gaussian smearing of 0.15 eV, a shifted 3×3 mesh, and the Coulomb kernel cut off across the vacuum. The PAW files are Ru, W_sv_GW and Cl_GW. Each energy is the difference of two self-consistent total energies, with and without the hole (ΔSCF). The hole is spherical and has no spin, and the rest of the core is frozen. The runs are spin-polarised, with a free moment. The electron goes to the Fermi level. Our own classical correction, for a charge and its mirror image with the calculated dipole, takes out the repulsion of the hole's periodic images. Where a run lost the species' moment, it was started again with a moment held at first and then freed, and the lower state is used, unless that start failed or strongly magnetised the slab. Charges are Bader's, from critic2, and count the hole's own. They're only a rough guide to a shift, since a hole makes its atom's basin swell, and the border between two atoms of one element moves easily. So a species' gain of Bader electrons overstates what the hole draws from the slab, most of all where its atom is bonded to the surface. A bond here is a distance within about 0.4 Å of the sum of two covalent radii.", "scale": "The calculation gives only differences, so each functional is made to match one measured line of each element, which no shift depends on: W 4f7/2 at 31.4 eV from the Fermi level in tungsten (as given by the X-Ray Data Booklet); Cl 2p3/2 at 207.39 eV in HCl gas (as given by Beach, 1985); Ru 3d5/2 at 280 eV from the Fermi level in ruthenium (as given by the X-Ray Data Booklet).", "known_errors": "Our lab check was on faces of metals, clean and with atoms or small molecules. r²SCAN missed 19 measured shifts of the substrate's own top atoms by 0.07 eV on average, or 20% of their mean size (RPBE by 0.06 eV and PBEsol by 0.06 eV), and by 0.1 at most, and had the right sign in 15 of the 15 of 0.2 eV or more. It missed 34 binding energies by 0.20 eV on average, or 0.05% (RPBE by 0.26 eV and PBEsol by 0.27 eV), and by 0.7 at most. In a change of those from one species or surface to another it missed by 0.29 eV, or 23% of the changes' mean size. That met our own marks. It had no case like this one, with such a species on this sort of substrate, so these values' errors may be larger. A transition metal's own line in a compound is less sure: r²SCAN missed 6 measured shifts of Ti, Cr, Fe and Co between gases by 0.45 eV on average, or 18% (HSE06 by 0.30 eV). The scale of W is set in a metallic crystal, and carries over to other materials less well. On such scales r²SCAN's binding energies of gases were off from measurements by -0.1 to +0.1 eV for Sn, -1.2 to -0.3 eV for Ti, -1.1 to -0.3 eV for Cr, +0.3 to +0.4 eV for Fe and +0.2 to +0.9 eV for Co (at most 0.3%), and no other element was tested. A distance between such a line and another element's has that error too, and shifts between like compounds should be surer. On the molecules by which we chose the PAW files, r²SCAN's shifts differed on average from those of all-electron PySCF, whose whole core relaxes, by 0.07 eV for W (1%; 4 molecules; 0.03 eV in the final-state part alone), 0.09 eV for Cl (3%; 7 molecules; 0.03 eV in the final-state part alone) and 0.34 eV for Ru (5%; 3 molecules; 0.07 eV in the final-state part alone). In tests on Al, Cu or Ru, a line moved by 0.02 eV on average and 0.07 at most with the holes twice as far apart, at the same coverage (6 holes, in PBEsol); by 0.01 eV on average and 0.02 at most with a finer k-mesh (6 holes, in PBEsol); by 0.04 eV on average and 0.14 at most with a cutoff of 600 eV and exact projectors (6 holes, in r²SCAN). At the top of a tall species the holes' distance moved one by 0.11 eV. No thicker slab of a metal was tested. No shift of a surface species from a free molecule was checked against measurements, and such a one also has the error of the face's vacuum level. The lines are for this coverage, and include the field of the species in the other cells. In three PBEsol tests outside metals, a quarter of the coverage moved a line by 0.14 to 0.37 eV, or 14 to 27% of the species' change to the vacuum level. A line also depends on its structure: bonds 0.02 Å shorter moved one molecule's Hf 4f by 0.22 eV.", "substrate": {"about": "Its own lines are of a hole in a supercell of 96 atoms of the bulk crystal, at the slab's calculated lattice. The scales' crystals have lattices of their own, so even a pure metal's line can differ a little from the one that sets its scale.", "binding_energy_eV": {"Ru 3d5/2": {"r²SCAN": 279.99, "RPBE": 280.0, "PBEsol": 279.99}}, "clean_face's_work_function_eV": {"r²SCAN": 5.05, "RPBE": 4.87, "PBEsol": 5.17}, "work_function_with_the_species_in_r²SCAN_eV": 5.17}, "lines": [{"line": "W 4f7/2", "atom": "W1", "which_is": "W in Cl4W, bonded to 4 Cl, and to 3 Ru of the surface", "atoms_like_it_with_itself": 1, "bond_lengths_ang": {"Cl": [2.29, 2.39, 2.44, 2.45], "surface Ru": [2.32, 2.74, 3.05]}, "height_over_the_clean_face's_outermost_heavy_atom_ang": 2.1, "doubt": "The atom has a moment, so its measured line is split by the hole's spin, and this is only about the mean of those parts.", "binding_energy_eV": {"r²SCAN": 32.18, "RPBE": 32.16, "PBEsol": 32.16}, "shifts": [{"from": "free WCl6's W bonded to 6 Cl", "eV": {"r²SCAN": -5.95, "RPBE": -5.62, "PBEsol": -5.29}, "initial-state_part_in_r²SCAN_eV": -2.96, "final-state_part_in_r²SCAN_eV": -2.99}], "in_r²SCAN": {"bader_charge_without_and_with_the_hole_e": [1.56, 1.14], "species'_gain_of_bader_electrons_with_the_hole": 1.23, "moment_without_and_with_the_hole_muB": [0.53, 0.59], "correction_for_the_hole's_images_already_included_eV": 0.0}}, {"line": "Cl 2p3/2", "atom": "Cl2", "which_is": "Cl, bonded to 3 Ru of the surface", "atoms_like_it_with_itself": 2, "bond_lengths_ang": {"surface Ru": [2.44, 2.5, 2.5]}, "height_over_the_clean_face's_outermost_heavy_atom_ang": 1.9, "binding_energy_eV": {"r²SCAN": 198.79, "RPBE": 198.88, "PBEsol": 198.95}, "shifts": [{"from": "free WCl6's Cl bonded to W", "eV": {"r²SCAN": -1.85, "RPBE": -1.84, "PBEsol": -1.56}, "initial-state_part_in_r²SCAN_eV": 0.49, "final-state_part_in_r²SCAN_eV": -2.34}], "in_r²SCAN": {"bader_charge_without_and_with_the_hole_e": [-0.46, -0.01], "species'_gain_of_bader_electrons_with_the_hole": 0.67, "range_of_the_like_atoms'_initial-state_shifts_from_this_one_eV": [0.0, 0.06], "correction_for_the_hole's_images_already_included_eV": 0.0}}, {"line": "Cl 2p3/2", "atom": "Cl3", "which_is": "Cl in Cl4W, bonded to W, and to Ru of the surface", "atoms_like_it_with_itself": 3, "bond_lengths_ang": {"W": [2.39], "surface Ru": [2.42]}, "height_over_the_clean_face's_outermost_heavy_atom_ang": 2.5, "binding_energy_eV": {"r²SCAN": 198.76, "RPBE": 198.88, "PBEsol": 198.93}, "shifts": [{"from": "free WCl6's Cl bonded to W", "eV": {"r²SCAN": -1.89, "RPBE": -1.84, "PBEsol": -1.58}, "initial-state_part_in_r²SCAN_eV": 0.29, "final-state_part_in_r²SCAN_eV": -2.18}], "in_r²SCAN": {"bader_charge_without_and_with_the_hole_e": [-0.5, -0.01], "species'_gain_of_bader_electrons_with_the_hole": 0.76, "range_of_the_like_atoms'_initial-state_shifts_from_this_one_eV": [-0.21, 0.11], "correction_for_the_hole's_images_already_included_eV": -0.01}}, {"line": "Cl 2p3/2", "atom": "Cl4", "which_is": "Cl in Cl4W, bonded to W", "atoms_like_it_with_itself": 1, "bond_lengths_ang": {"W": [2.29]}, "height_over_the_clean_face's_outermost_heavy_atom_ang": 3.8, "binding_energy_eV": {"r²SCAN": 198.0, "RPBE": 198.15, "PBEsol": 198.19}, "shifts": [{"from": "free WCl6's Cl bonded to W", "eV": {"r²SCAN": -2.65, "RPBE": -2.56, "PBEsol": -2.32}, "initial-state_part_in_r²SCAN_eV": -0.74, "final-state_part_in_r²SCAN_eV": -1.91}], "in_r²SCAN": {"bader_charge_without_and_with_the_hole_e": [-0.52, 0.03], "species'_gain_of_bader_electrons_with_the_hole": 0.87, "correction_for_the_hole's_images_already_included_eV": -0.05}}, {"line": "Ru 3d5/2", "atom": "Ru5", "which_is": "surface Ru bonded to 9 Ru, and to Cl and W of the species", "atoms_like_it_with_itself": 2, "bond_lengths_ang": {"Ru": "2.59 to 2.81", "species Cl": [2.41], "species W": [2.74]}, "height_over_the_clean_face's_outermost_heavy_atom_ang": 0.1, "binding_energy_eV": {"r²SCAN": 279.72, "RPBE": 279.75, "PBEsol": 279.76}, "shifts": [{"from": "the substrate's own line", "eV": {"r²SCAN": -0.28, "RPBE": -0.25, "PBEsol": -0.23}, "initial-state_part_in_r²SCAN_eV": -0.25, "final-state_part_in_r²SCAN_eV": -0.03}], "in_r²SCAN": {"bader_charge_without_and_with_the_hole_e": [0.02, -0.26], "range_of_the_like_atoms'_initial-state_shifts_from_this_one_eV": [0.0, 0.08], "correction_for_the_hole's_images_already_included_eV": 0.0}}, {"line": "Ru 3d5/2", "atom": "Ru6", "which_is": "surface Ru bonded to 9 Ru, and to W of the species", "atoms_like_it_with_itself": 1, "bond_lengths_ang": {"Ru": "2.64 to 2.81", "species W": [2.32]}, "height_over_the_clean_face's_outermost_heavy_atom_ang": 0.1, "binding_energy_eV": {"r²SCAN": 279.83, "RPBE": 279.88, "PBEsol": 279.88}, "shifts": [{"from": "the substrate's own line", "eV": {"r²SCAN": -0.16, "RPBE": -0.11, "PBEsol": -0.11}, "initial-state_part_in_r²SCAN_eV": -0.24, "final-state_part_in_r²SCAN_eV": 0.08}], "in_r²SCAN": {"bader_charge_without_and_with_the_hole_e": [-0.18, -0.47], "moment_without_and_with_the_hole_muB": [-0.14, -0.04], "correction_for_the_hole's_images_already_included_eV": 0.0}}, {"line": "Ru 3d5/2", "atom": "Ru7", "which_is": "surface Ru bonded to 9 Ru, and to Cl of the species", "atoms_like_it_with_itself": 7, "bond_lengths_ang": {"Ru": "2.55 to 2.75", "species Cl": [2.5]}, "height_over_the_clean_face's_outermost_heavy_atom_ang": 0.0, "binding_energy_eV": {"r²SCAN": 279.73, "RPBE": 279.73, "PBEsol": 279.76}, "shifts": [{"from": "the substrate's own line", "eV": {"r²SCAN": -0.26, "RPBE": -0.26, "PBEsol": -0.23}, "initial-state_part_in_r²SCAN_eV": -0.23, "final-state_part_in_r²SCAN_eV": -0.03}], "in_r²SCAN": {"bader_charge_without_and_with_the_hole_e": [0.11, -0.18], "range_of_the_like_atoms'_initial-state_shifts_from_this_one_eV": [-0.09, 0.08], "correction_for_the_hole's_images_already_included_eV": 0.0}}], "agreement_of_the_functionals": {"shifts_whose_sign_they_agree_on": 7, "shifts_whose_sign_they_disagree_on": 0, "their_mean_span": "0.24 eV, or 13% of the shifts' mean size"}, "clean_face's_top_atoms'_binding_energies_in_r²SCAN_eV": ["Ru bonded to 9 Ru, 0.0 Å deep: 279.65", "Ru bonded to 12 Ru, 2.0 Å deep: 280.16"], "structure": {"about": "In Å, with z along the outward normal. The atoms with lines are numbered, and the rest of the species and the slab's nearest atoms follow.", "cell_ang": [[10.788, 0.0, 0.0], [-5.394, 9.343, 0.0], [0.0, 0.0, 21.0]], "atoms": ["W1 0.00 0.00 0.00", "Cl2 -1.74 -4.59 -0.21", "Cl3 -2.00 -1.26 0.35", "Cl4 -0.74 1.39 1.67", "Ru5 1.02 -1.45 -2.08", "Ru6 -0.41 0.97 -2.07", "Ru7 -3.06 -3.75 -2.16", "Cl -0.37 4.15 -0.21", "Cl 2.18 1.05 0.32", "Cl 1.28 -2.08 0.24", "Ru -0.39 5.62 -2.14", "Ru -1.77 -1.40 -2.06", "Ru 2.33 0.94 -2.10", "Ru -1.71 -6.07 -2.15", "Ru 0.92 3.28 -2.14", "Ru -0.39 -3.78 -2.15", "Ru -1.72 3.26 -2.12", "Ru -1.72 -2.95 -4.18", "Ru -3.08 -5.30 -4.19", "Ru -4.43 -2.95 -4.18", "Ru 2.31 -0.62 -4.17", "Ru 0.96 -2.97 -4.19", "Ru 2.29 -3.76 -2.17", "Ru -1.74 1.71 -4.22", "Ru -0.38 -0.62 -4.18", "Ru 0.97 1.71 -4.20", "Ru 3.69 -1.40 -2.16", "Ru -3.10 0.95 -2.15", "Ru -4.45 -1.37 -2.15"]}, "run_times": ["the ground state of a slab in VASP, in PBEsol and then RPBE and then r²SCAN (71 atoms): 4,917 s on 16 vCPUs (AMD EPYC).", "the ground state of a slab in VASP, in r²SCAN and then RPBE and then PBEsol (71 atoms): 5,825 s on 16 vCPUs (Intel Xeon).", "a core hole of a slab in VASP, in PBEsol and then RPBE and then r²SCAN, 7 runs (71 atoms): 3,658 to 8,818 s each on 16 vCPUs (AMD EPYC, Intel Xeon).", "a core hole of a slab in VASP, in r²SCAN and then RPBE and then PBEsol, 6 runs (71 atoms): 6,879 to 10,737 s each on 16 vCPUs (AMD EPYC, Intel Xeon)."]}